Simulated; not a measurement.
{"series": "A molecule parts over two of the surface's atoms (the proton's relay: none; the surface: bare amorphous HfO₂; the atoms to which its halves are drawn: Hf and O)", "what_changes": "the etchant", "about": "These values are gathered from the members' own records, and the series may have further members that aren't given here. A pair of members is compared in the methods that have both. The methods disagree on it if two put it in opposite orders, each by more than any stated margin, and it's otherwise too close to tell if one is within that margin. Signs are counted likewise. A percentage is null where the mean size is within the margin. Agreement between methods doesn't show that they're right.", "quantities": [{"quantity": "the adsorption energy, in eV", "methods_and_checks": ["Plane-wave PAW DFT on slabs in the DFT code, with no zero-point terms. A learned potential proposed the structures, r²SCAN+rVV10 converged them, and any other method is a single point on those. This sort of step hasn't been checked against measurements. Where 17 saddles from the same search were set against experiments, mostly for small molecules on silicon and metals, r²SCAN+rVV10's energy from the gas was off by 0.38 eV on average (70% of their mean size), and too low in 16. RPBE has no dispersion term, so can put a state that dispersion binds, as it does a large adsorbed molecule, far too high. The methods' agreement is therefore also counted without it."], "members": [{"member": "HBr", "note": "Its own record lists a doubt.", "r²SCAN+rVV10": -0.61, "HSE06-D3(BJ)": -0.65, "rev-vdW-DF2": -0.51, "RPBE": -0.04, "ωB97M-V": -0.62}, {"member": "HCl", "note": "Its own record lists a doubt.", "r²SCAN+rVV10": -0.42, "HSE06-D3(BJ)": -0.44, "rev-vdW-DF2": -0.34, "RPBE": 0.07, "ωB97M-V": -0.39}, {"member": "HF", "note": "Its own record lists a doubt.", "r²SCAN+rVV10": -0.7, "HSE06-D3(BJ)": -0.56, "rev-vdW-DF2": -0.54, "RPBE": -0.04, "ωB97M-V": -0.61}], "agreement": {"margin": 0.03, "all methods but RPBE": {"on_each_member's_sign": {"agree": 3, "disagree": 0}, "on_each_pair's_order": {"agree": 2, "disagree": 1}}, "all methods": {"on_each_member's_sign": {"agree": 2, "disagree": 1}, "on_each_pair's_order": {"agree": 2, "disagree": 1}}, "HSE06-D3(BJ) against r²SCAN+rVV10": {"on_each_member's_sign": {"agree": 3, "disagree": 0}, "on_each_pair's_order": {"agree": 2, "disagree": 1}, "mean_difference": 0.0267, "mean_absolute_difference_as_percent_of_the_mean_size": 11.6, "mean_absolute_difference_in_changes_between_members_as_percent_of_their_mean_size": 64.3}, "rev-vdW-DF2 against r²SCAN+rVV10": {"on_each_member's_sign": {"agree": 3, "disagree": 0}, "on_each_pair's_order": {"agree": 2, "disagree": 0, "too_close_to_tell": 1}, "mean_difference": 0.113, "mean_absolute_difference_as_percent_of_the_mean_size": 19.7, "mean_absolute_difference_in_changes_between_members_as_percent_of_their_mean_size": 28.6}, "ωB97M-V against r²SCAN+rVV10": {"on_each_member's_sign": {"agree": 3, "disagree": 0}, "on_each_pair's_order": {"agree": 2, "disagree": 0, "too_close_to_tell": 1}, "mean_difference": 0.0367, "mean_absolute_difference_as_percent_of_the_mean_size": 7.5, "mean_absolute_difference_in_changes_between_members_as_percent_of_their_mean_size": 35.7}, "RPBE against r²SCAN+rVV10": {"on_each_member's_sign": {"agree": 2, "disagree": 1}, "on_each_pair's_order": {"agree": 2, "disagree": 0, "too_close_to_tell": 1}, "mean_difference": 0.573, "mean_absolute_difference_as_percent_of_the_mean_size": 99.4, "mean_absolute_difference_in_changes_between_members_as_percent_of_their_mean_size": 60.7}}}, {"quantity": "the reaction energy, in eV", "methods_and_checks": ["Plane-wave PAW DFT on slabs in the DFT code, with no zero-point terms. A learned potential proposed the structures, r²SCAN+rVV10 converged them, and any other method is a single point on those. This sort of step hasn't been checked against measurements. Where 17 saddles from the same search were set against experiments, mostly for small molecules on silicon and metals, r²SCAN+rVV10's energy from the gas was off by 0.38 eV on average (70% of their mean size), and too low in 16. RPBE has no dispersion term, so can put a state that dispersion binds, as it does a large adsorbed molecule, far too high. The methods' agreement is therefore also counted without it."], "members": [{"member": "HBr", "note": "Its own record lists a doubt. Its path ends as Br (on 1 Hf) + H (on 1 O). It's to the lowest product found, which is at another bond or site than the path. The path's own is -2.26 eV in r²SCAN+rVV10. The lowest product found is another form of Br (on 1 Hf) + H (on 1 O). ", "r²SCAN+rVV10": -2.77, "HSE06-D3(BJ)": -2.88, "rev-vdW-DF2": -2.44, "RPBE": -1.82, "ωB97M-V": -2.85}, {"member": "HCl", "note": "Its own record lists a doubt. Its path ends as Cl (on 1 Hf) + H (on 1 O). It's to the lowest product found, which is at another bond or site than the path. The path's own is -2.24 eV in r²SCAN+rVV10. The lowest product found is another form of Cl (on 1 Hf) + H (on 1 O). ", "r²SCAN+rVV10": -2.73, "HSE06-D3(BJ)": -2.79, "rev-vdW-DF2": -2.42, "RPBE": -1.83, "ωB97M-V": -2.8}, {"member": "HF", "note": "Its own record lists a doubt. Its path ends as F (on 1 Hf) + H (on 1 O). It's to the lowest product found, which is at another bond or site than the path. The path's own is -2.48 eV in r²SCAN+rVV10. The lowest product found is another form of F (on 1 Hf) + H (on 1 O). ", "r²SCAN+rVV10": -2.87, "HSE06-D3(BJ)": -2.79, "rev-vdW-DF2": -2.58, "RPBE": -2.1, "ωB97M-V": -2.89}], "agreement": {"margin": 0.03, "all methods but RPBE": {"on_each_member's_sign": {"agree": 3, "disagree": 0}, "on_each_pair's_order": {"agree": 0, "disagree": 1, "too_close_to_tell": 2}}, "all methods": {"on_each_member's_sign": {"agree": 3, "disagree": 0}, "on_each_pair's_order": {"agree": 0, "disagree": 1, "too_close_to_tell": 2}}, "HSE06-D3(BJ) against r²SCAN+rVV10": {"on_each_member's_sign": {"agree": 3, "disagree": 0}, "on_each_pair's_order": {"agree": 1, "disagree": 1, "too_close_to_tell": 1}, "mean_difference": -0.03, "mean_absolute_difference_as_percent_of_the_mean_size": 3.0, "mean_absolute_difference_in_changes_between_members_as_percent_of_their_mean_size": 135.7}, "rev-vdW-DF2 against r²SCAN+rVV10": {"on_each_member's_sign": {"agree": 3, "disagree": 0}, "on_each_pair's_order": {"agree": 2, "disagree": 0, "too_close_to_tell": 1}, "mean_difference": 0.31, "mean_absolute_difference_as_percent_of_the_mean_size": 11.1, "mean_absolute_difference_in_changes_between_members_as_percent_of_their_mean_size": 28.6}, "ωB97M-V against r²SCAN+rVV10": {"on_each_member's_sign": {"agree": 3, "disagree": 0}, "on_each_pair's_order": {"agree": 3, "disagree": 0}, "mean_difference": -0.0567, "mean_absolute_difference_as_percent_of_the_mean_size": 2.0, "mean_absolute_difference_in_changes_between_members_as_percent_of_their_mean_size": 42.9}, "RPBE against r²SCAN+rVV10": {"on_each_member's_sign": {"agree": 3, "disagree": 0}, "on_each_pair's_order": {"agree": 2, "disagree": 0, "too_close_to_tell": 1}, "mean_difference": 0.873, "mean_absolute_difference_as_percent_of_the_mean_size": 31.3, "mean_absolute_difference_in_changes_between_members_as_percent_of_their_mean_size": 128.6}}}]}